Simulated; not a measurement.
{"material": "amorphous SiO₂/largely crystalline HfO₂ with an oxide layer of 50% Ga and 50% Mo", "family": "dipole layers between amorphous silica and largely crystalline hafnia", "design": {"dopant": "Ga", "codopant": "Mo", "share": 50}, "added_cations_1e14_per_cm2": {"Ga": 3.63, "Mo": 3.63}, "method": "Learned potentials made this structure. NEP89 quenched the two films, and PET-MAD relaxed them, and then, with every mass set to 25 u, melted the middle of the stack at 5000 K, held it at 3200 K for 4.5 ps, cooled it to 1400 K in 9 ps and then to 100 K, and relaxed it. r²SCAN at 500 eV (PAW, Γ point, dipole correction) then relaxed it for up to 12 steps, towards 0.12 eV/Å. Atoms tagged 0 stayed where the potentials put them, and those tagged 2 moved as one body. The undoped stacks' and crystalline oxides' values were calculated beforehand in the DFT code, with the same PAW files. A threshold shift is the vacuum step of a blank, which is the same stack with a layer of HfO₂, less this stack's.", "check_against_measurements": "This method missed its check: for six elements, differences between mean shifts were 0.32 V off, where 0.25 was allowed and predicting no change gives 0.44. That supports a large change's direction, and not its size. The other quantities are unchecked. No measured shift was compared for Ga. No measured shift was compared for Mo.", "limits": "There is no silicon channel, gate metal or fixed charge, and the layer was put at the interface by hand. The potentials have no explicit long-range electrostatics. PET-MAD's energies favour large dipoles more than r²SCAN's do, so it probably exaggerates differences between layers. The slab's free faces can set its gap. The melt's height is fixed by an assumed volume for each oxide, which the added thickness mostly repeats.", "note": "This is one small glass. Its step scatters from glass to glass by 0.6 to 1.2 V, depending on the layer, so only the mean of many is a prediction. A state's shares are as the DFT code divides it among the atoms, and another division would give other shares.", "zero_of_the_shifts": "The blank only adds HfO₂ to HfO₂, which should shift nothing, yet its vacuum step lies 0.26 ± 0.05 V from that of the stack with no layer, for an unknown cause. So the zero of these shifts is unsure by about that much, and those from the blank were mostly more negative than the measured ones.", "threshold_shift_of_all_cells_V": {"mean": -0.004, "standard_error": 0.075, "cells": 128, "mean_from_the_stack_with_no_layer": 0.261}, "r2SCAN": {"vacuum_step_hafnia_less_silica_eV": -0.321, "slab_gap_eV": 2.368, "highest_filled_state_shares": {"O": 0.95, "Si": 0.0, "Hf": 0.05, "Ga": 0.0, "Mo": 0.0}, "lowest_empty_state_shares": {"O": 0.38, "Si": 0.01, "Hf": 0.01, "Ga": 0.04, "Mo": 0.57}, "threshold_shift_V": -1.381, "largest_force_left_eV_per_angstrom": 0.104, "dopants": {"Ga": {"effective_coordination_number": 4.06, "oxygen_bond_angstrom": 1.865, "share_of_its_oxygens_on_Si": 0.27, "share_of_its_oxygens_on_Hf": 0.47}, "Mo": {"effective_coordination_number": 4.13, "oxygen_bond_angstrom": 1.798, "share_of_its_oxygens_on_Si": 0.17, "share_of_its_oxygens_on_Hf": 0.39}}, "Si_O_Si_bridges": 44, "oxygens_on_one_Si": 7, "O_O_bonds": 0}, "structure_from_the_learned_potentials": {"cell_angstrom": [10.5, 10.5, 30.0], "elements": "O O O O O Si Si Si Si O Si Si O O O O O O O O Si Si O O Si Si O O O O Si O O Si Si O O Si O O Si Si Si Si O Si O O O O O O Si Si O O O Si O O O O O Si O O O O O Si O O Hf O Hf Hf Hf Hf O O O O O O O O O O O Hf O O O O O O O O O O O O O O Hf Hf Hf O O O O O Hf Hf Hf O O O O O Hf Hf Hf Hf Hf Hf O Hf O Hf Hf O O O O O Hf Hf O O Hf O O O O O Ga O Mo Ga O Mo O O O O Ga O O O O Mo O O Ga O O Mo O O", "tags": "01101001111001001110010101100011110000111111101110000111000000000011100122111121112121122122212112121221121221212121121212212222112211112122211211111111111111111111111111", "positions_angstrom": [[1.5, 6.109, 8.776], [10.204, 2.236, 11.723], [0.039, 10.196, 12.101], [9.453, 1.032, 5.449], [8.4, 8.635, 15.426], [4.208, 8.184, 6.454], [9.647, 2.476, 6.244], [8.485, 7.528, 14.116], [0.502, 8.814, 12.82], [3.606, 9.442, 10.663], [7.629, 3.898, 9.675], [3.072, 6.487, 8.642], [7.533, 4.379, 8.145], [9.173, 6.373, 15.029], [8.498, 3.562, 5.83], [2.8, 2.696, 7.768], [2.27, 1.769, 10.024], [1.239, 4.07, 11.017], [4.464, 7.758, 12.471], [9.347, 2.106, 7.807], [7.524, 4.675, 6.558], [10.152, 3.838, 11.456], [7.769, 8.031, 7.887], [3.918, 3.794, 10.888], [6.704, 9.218, 7.917], [0.153, 6.893, 9.1], [7.01, 7.248, 13.484], [3.265, 4.152, 5.683], [8.193, 6.123, 6.174], [9.105, 8.671, 5.647], [2.494, 3.03, 11.015], [6.04, 2.82, 12.206], [9.365, 0.458, 9.907], [6.774, 1.613, 11.399], [9.963, 10.041, 5.96], [0.976, 9.902, 5.441], [5.645, 8.907, 6.732], [2.952, 1.328, 8.632], [5.68, 0.471, 11.168], [2.606, 2.191, 12.453], [5.426, 6.764, 13.324], [3.283, 8.007, 11.372], [9.544, 0.785, 11.475], [5.391, 4.161, 11.536], [9.588, 7.982, 13.023], [2.338, 2.895, 6.211], [8.046, 0.905, 12.115], [3.428, 6.849, 10.21], [6.42, 4.7, 10.405], [3.351, 7.867, 7.807], [0.69, 3.065, 6.079], [9.98, 10.101, 7.582], [4.397, 5.188, 6.322], [4.899, 10.17, 10.025], [5.88, 9.107, 9.312], [5.29, 5.31, 12.628], [5.934, 4.643, 6.118], [2.359, 10.478, 6.056], [3.961, 5.355, 7.89], [3.424, 9.337, 5.634], [2.252, 0.192, 7.688], [2.692, 1.472, 5.461], [4.458, 0.77, 8.896], [8.807, 7.499, 6.78], [10.143, 7.243, 7.644], [4.354, 6.725, 5.707], [10.046, 7.254, 10.434], [9.134, 4.208, 10.231], [7.302, 2.319, 9.992], [9.003, 0.622, 8.364], [7.481, 0.161, 7.934], [1.778, 8.115, 12.025], [3.947, 4.981, 24.131], [5.097, 3.23, 24.555], [8.151, 8.379, 20.409], [3.149, 2.012, 17.234], [5.638, 3.086, 19.153], [0.345, 10.228, 19.043], [10.347, 3.239, 24.559], [1.54, 10.339, 20.879], [3.993, 3.363, 20.285], [1.511, 3.262, 20.756], [2.655, 3.237, 24.506], [9.314, 3.194, 20.826], [5.417, 4.981, 22.742], [9.718, 1.514, 18.889], [9.274, 6.642, 20.602], [5.416, 8.482, 22.739], [10.343, 10.238, 24.554], [5.613, 10.16, 19.156], [7.902, 10.237, 24.505], [7.944, 8.486, 22.548], [5.418, 1.484, 22.736], [6.873, 1.456, 18.98], [2.652, 10.234, 24.502], [9.346, 10.069, 20.436], [0.956, 5.354, 19.007], [2.696, 1.489, 22.547], [1.838, 1.162, 18.734], [2.694, 8.488, 22.542], [1.022, 9.102, 14.318], [5.094, 10.233, 24.552], [5.092, 6.731, 24.554], [6.356, 4.448, 15.259], [5.453, 6.842, 19.209], [1.282, 10.239, 23.029], [2.931, 1.446, 20.44], [7.945, 4.985, 22.55], [10.343, 6.735, 24.555], [9.475, 8.153, 18.556], [7.9, 6.74, 24.505], [4.298, 8.543, 18.893], [6.536, 3.233, 23.03], [8.27, 1.426, 20.443], [1.286, 3.24, 23.031], [7.947, 1.13, 15.54], [6.766, 6.767, 20.882], [7.947, 1.488, 22.549], [6.831, 10.188, 20.866], [7.904, 3.237, 24.506], [2.727, 5.091, 20.318], [3.945, 8.482, 24.128], [9.195, 8.486, 24.133], [8.059, 4.902, 20.393], [6.532, 6.733, 23.03], [9.198, 4.985, 24.134], [2.651, 6.738, 24.498], [3.95, 1.483, 24.13], [1.56, 6.769, 20.962], [0.042, 3.326, 19.187], [6.533, 10.234, 23.029], [0.166, 8.488, 22.743], [0.109, 9.863, 16.92], [6.793, 3.148, 20.9], [1.451, 8.473, 19.115], [4.356, 1.381, 18.717], [9.199, 1.488, 24.134], [2.959, 8.512, 20.448], [0.168, 1.492, 22.743], [2.696, 4.983, 22.545], [1.28, 6.737, 23.026], [6.014, 10.173, 17.059], [4.11, 10.299, 20.662], [0.166, 4.987, 22.741], [1.491, 4.344, 13.786], [6.792, 8.424, 18.951], [9.873, 8.151, 16.738], [9.613, 4.597, 12.773], [1.732, 5.368, 17.103], [10.187, 4.998, 14.429], [4.798, 6.55, 14.792], [5.124, 5.189, 16.122], [0.785, 1.616, 14.72], [4.055, 6.674, 20.679], [3.363, 2.81, 15.177], [0.878, 6.956, 16.816], [0.26, 7.02, 19.55], [6.362, 4.953, 19.164], [4.757, 3.588, 17.261], [5.864, 6.373, 17.166], [9.042, 4.496, 18.71], [2.018, 2.714, 14.084], [6.09, 10.092, 14.235], [3.315, 5.698, 18.417], [1.229, 10.367, 15.559], [2.795, 0.422, 16.198], [3.052, 5.265, 15.942], [7.069, 10.182, 15.615], [0.438, 4.512, 16.039], [1.805, 3.457, 17.75]]}, "structure_after_r2SCAN": {"cell_angstrom": [10.5, 10.5, 30.0], "elements": "O O O O O Si Si Si Si O Si Si O O O O O O O O Si Si O O Si Si O O O O Si O O Si Si O O Si O O Si Si Si Si O Si O O O O O O Si Si O O O Si O O O O O Si O O O O O Si O O Hf O Hf Hf Hf Hf O O O O O O O O O O O Hf O O O O O O O O O O O O O O Hf Hf Hf O O O O O Hf Hf Hf O O O O O Hf Hf Hf Hf Hf Hf O Hf O Hf Hf O O O O O Hf Hf O O Hf O O O O O Ga O Mo Ga O Mo O O O O Ga O O O O Mo O O Ga O O Mo O O", "tags": "01101001111001001110010101100011110000111111101110000111000000000011100122111121112121122122212112121221121221212121121212212222112211112122211211111111111111111111111111", "positions_angstrom": [[1.5, 6.109, 8.776], [10.287, 2.17, 11.659], [-0.016, 10.123, 12.109], [9.453, 1.032, 5.449], [8.417, 8.525, 15.46], [4.208, 8.184, 6.454], [9.647, 2.476, 6.244], [8.459, 7.431, 14.128], [0.485, 8.754, 12.833], [3.616, 9.43, 10.662], [7.655, 3.899, 9.678], [3.072, 6.487, 8.642], [7.533, 4.379, 8.145], [9.053, 6.192, 14.964], [8.498, 3.562, 5.83], [2.8, 2.696, 7.768], [2.282, 1.76, 10.028], [1.279, 4.049, 11.005], [4.441, 7.75, 12.486], [9.347, 2.106, 7.807], [7.524, 4.675, 6.558], [10.194, 3.778, 11.427], [7.769, 8.031, 7.887], [3.961, 3.789, 10.832], [6.704, 9.218, 7.917], [0.141, 6.869, 9.1], [6.967, 7.248, 13.494], [3.265, 4.152, 5.683], [8.193, 6.123, 6.174], [9.105, 8.671, 5.647], [2.543, 3.02, 11.016], [6.052, 2.83, 12.197], [9.351, 0.423, 9.902], [6.784, 1.625, 11.394], [9.963, 10.041, 5.96], [0.976, 9.902, 5.441], [5.645, 8.907, 6.732], [2.952, 1.328, 8.632], [5.703, 0.47, 11.155], [2.706, 2.204, 12.45], [5.388, 6.751, 13.357], [3.277, 7.997, 11.377], [9.55, 0.75, 11.47], [5.412, 4.175, 11.527], [9.588, 7.904, 13.064], [2.338, 2.895, 6.211], [8.065, 0.942, 12.114], [3.436, 6.847, 10.203], [6.476, 4.721, 10.429], [3.351, 7.867, 7.807], [0.69, 3.065, 6.079], [9.98, 10.101, 7.582], [4.397, 5.188, 6.322], [4.903, 10.167, 10.027], [5.88, 9.104, 9.308], [5.257, 5.31, 12.623], [5.934, 4.643, 6.118], [2.359, 10.478, 6.056], [3.961, 5.355, 7.89], [3.424, 9.337, 5.634], [2.252, 0.192, 7.688], [2.692, 1.472, 5.461], [4.458, 0.77, 8.896], [8.807, 7.499, 6.78], [10.143, 7.243, 7.644], [4.354, 6.725, 5.707], [10.008, 7.196, 10.43], [9.181, 4.159, 10.196], [7.301, 2.323, 9.978], [9.003, 0.622, 8.364], [7.481, 0.161, 7.934], [1.764, 8.096, 12.003], [3.907, 4.898, 24.15], [5.057, 3.148, 24.575], [8.117, 8.312, 20.439], [3.112, 1.955, 17.268], [5.607, 3.013, 19.173], [0.317, 10.172, 19.09], [10.306, 3.157, 24.579], [1.499, 10.267, 20.891], [3.957, 3.289, 20.302], [1.472, 3.19, 20.765], [2.614, 3.155, 24.525], [9.281, 3.128, 20.85], [5.377, 4.899, 22.761], [9.671, 1.434, 18.917], [9.244, 6.576, 20.621], [5.376, 8.4, 22.758], [10.303, 10.156, 24.574], [5.574, 10.083, 19.174], [7.861, 10.155, 24.524], [7.903, 8.404, 22.567], [5.378, 1.402, 22.756], [6.838, 1.375, 18.99], [2.612, 10.152, 24.521], [9.311, 9.998, 20.467], [0.891, 5.285, 18.998], [2.656, 1.407, 22.566], [1.802, 1.098, 18.758], [2.654, 8.406, 22.562], [1.027, 9.057, 14.317], [5.054, 10.151, 24.571], [5.051, 6.649, 24.573], [6.211, 4.346, 15.209], [5.433, 6.768, 19.228], [1.242, 10.157, 23.048], [2.894, 1.379, 20.466], [7.905, 4.903, 22.569], [10.302, 6.653, 24.575], [9.451, 8.11, 18.584], [7.86, 6.657, 24.524], [4.266, 8.461, 18.915], [6.495, 3.151, 23.049], [8.222, 1.354, 20.467], [1.245, 3.157, 23.05], [8.05, 0.995, 15.704], [6.734, 6.697, 20.899], [7.906, 1.406, 22.568], [6.791, 10.115, 20.881], [7.864, 3.154, 24.526], [2.684, 5.005, 20.343], [3.904, 8.4, 24.147], [9.155, 8.404, 24.152], [8.019, 4.836, 20.42], [6.491, 6.651, 23.05], [9.158, 4.903, 24.153], [2.61, 6.656, 24.517], [3.91, 1.401, 24.15], [1.522, 6.689, 20.971], [-0.018, 3.245, 19.206], [6.493, 10.152, 23.049], [0.126, 8.406, 22.762], [0.116, 9.824, 16.937], [6.761, 3.058, 20.91], [1.422, 8.401, 19.13], [4.326, 1.314, 18.734], [9.158, 1.406, 24.153], [2.929, 8.429, 20.463], [0.128, 1.41, 22.762], [2.656, 4.901, 22.564], [1.24, 6.655, 23.046], [5.992, 10.071, 17.063], [4.069, 10.224, 20.67], [0.126, 4.905, 22.76], [1.486, 4.305, 13.801], [6.764, 8.352, 18.969], [9.886, 8.121, 16.788], [9.624, 4.471, 12.756], [1.674, 5.299, 17.129], [10.176, 4.892, 14.425], [4.766, 6.533, 14.822], [5.05, 5.122, 16.136], [0.822, 1.545, 14.67], [4.019, 6.583, 20.676], [3.353, 2.735, 15.207], [0.825, 6.891, 16.792], [0.225, 6.955, 19.57], [6.315, 4.878, 19.208], [4.717, 3.532, 17.294], [5.867, 6.237, 17.196], [8.983, 4.419, 18.736], [2.043, 2.676, 14.076], [6.192, 10.124, 14.241], [3.236, 5.624, 18.424], [1.239, 10.31, 15.569], [2.789, 0.358, 16.237], [3.007, 5.208, 15.96], [7.107, 10.089, 15.666], [0.381, 4.433, 16.055], [1.752, 3.382, 17.752]]}, "run_times": ["melt and quench of 2 cells with the learned potential PET-MAD, 64 runs (170 atoms): 2,516 to 6,238 s each on 4 vCPUs (AMD EPYC, Intel Xeon).", "r²SCAN relaxation, 128 runs (170 atoms): 104 to 777 s each on 16 vCPUs (AMD EPYC, Intel Xeon).", "HSE06 single point, 4 runs (170 atoms): 717 to 987 s each on 16 vCPUs (AMD EPYC, Intel Xeon)."]}